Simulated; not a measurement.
{"formula": "LiGaO2", "space_group": "Pna2_1", "property": "the elastic constants, and the bulk, shear and Young's moduli", "method": {"name": "small strains, starting from the crystal as relaxed in r²SCAN+D3", "program": "our DFT code", "run_in": "r²SCAN+D3", "as_run": ["Our DFT code strained the relaxed crystal, in r²SCAN+D3."], "in_general": "The cell is strained slightly along each independent direction, its atoms are relaxed, and the elastic constants are read from the stresses, in the ground state's own method and magnetic order. The moduli are Hill's means for a dense polycrystal at 0 K. They say how a perfect crystal gives at first, and nothing of when it yields or breaks. Our DFT code, VASP or ABINIT gives the forces and stresses, and our own scripts fit the constants to them. Outside our DFT code they also relax the atoms, and they correct VASP's stress for its cutoff."}, "notes": ["Our DFT code strained the relaxed crystal, in r²SCAN+D3."], "values": {"bulk_modulus_in_GPa": 99, "shear_modulus_in_GPa": 50, "Young's_modulus_in_GPa": 129}, "structure": {"cell": {"a": 5.374, "b": 6.317, "c": 4.98}, "sites": [["Li", "4a", 0.0819, 0.1243, 0], ["Ga", "4a", 0.0836, 0.6261, -0.0041], ["O", "4a", 0.0709, 0.6141, 0.6245], ["O", "4a", 0.0899, 0.1365, 0.6062]], "relaxed_in": "r²SCAN+D3", "starting_structure": "a measured one from the Crystallography Open Database"}, "notes_on_the_results": {"notes": ["Elastic constants in GPa (atoms relaxed under strains of about 1%, x along a and y in the plane of a and b): C₁₁ = 185, C₁₂ = 76.9, C₁₃ = 60.0, C₂₂ = 152, C₂₃ = 58.6, C₃₃ = 165, C₄₄ = 53.2, C₅₅ = 44.9, C₆₆ = 53.5.", "A polycrystal, by Hill's mean: bulk modulus 98.8 GPa, shear modulus 50.5 GPa, Young's modulus 129 GPa, Poisson's ratio 0.28."]}, "run_times": {"this_calculation": ["Our DFT code, r²SCAN+D3 relaxation in a fixed cell for the elastic constants, 7 runs (16 atoms, 120 k-points): from 19 s (5 steps) to 64 s (6 steps) on 16 vCPUs, summing to 3.8 min."]}}